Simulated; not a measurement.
{"formula": "Fe2NbSn", "space_group": "Fm-3m", "property": "optical response and colour of a metal", "method": {"name": "r²SCAN", "program": "dft", "known_error": "In our tests on 21 metals, its reflectance near 633 nm missed the measured one by 4 percentage points in the median, but by 19 to 28 in copper, TiN and AuAl₂, and in an earlier test by 38 in VN."}, "notes": ["The spectrum is that of independent particles, without local fields or spin–orbit coupling. The free electrons' damping isn't calculated, but taken as 0.1 eV. The transitions between bands are smeared by 0.1 eV, and their lifetimes, which would smooth peaks and dips, are left out.", "A reflectance is a flat surface's at normal incidence, and the colour is that of its mirror reflection in daylight. They and ε are means over polarisations. The film is free-standing and has that mean ε, and the sunlight is AM1.5G. The sphere is far smaller than the wavelength, and a value for a range is a mean over photon energy. The dip is the lowest clear local minimum from 390 to 750 nm, and its place is only rough.", "These are the figures of the magnetic order that is given, and can change much with that order. The plasma energy and colour can be far off if the moments are false. Its magnetic order, with its orbitals, has less symmetry than the structure, and so adds to any difference between polarisations. Domains, or warmth, would average that part out.", "The lowest plasmon is taken as the first energy at which ε₁ rises through zero with an ε₂ under 2, or under 5 if that zero is sharp. The strongest peak of energy loss can lie far higher. Over 8 eV ε₁ often grazes zero, so the plasmon can be many eV wide, and another zero could have counted. Its energy hasn't been tested against measurement.", "The remaining notes are on the crystal's structure and ground state.", "r²SCAN puts the magnetic metals Cr, Fe and Co too low in energy beside many of their compounds, so one that has been made can seem unstable, most of all where that element is among its competing phases.", "r²SCAN can give a metal moments that are too large, or that the real one lacks, and can choose the wrong order."], "caution": "The crystal's structure or ground state is in some doubt; see the notes after the results.", "values": {"unscreened_plasma_energy_of_free_electrons_eV": 3.63, "polarisation_of_plasmon_and_onset": "in the direction in which the crystal conducts best", "lowest_plasmon_eV": 18.5, "interband_onset_eV": null, "reflectance_percent": {"450 nm": 53, "550 nm": 47, "633 nm": 51, "650 nm": 52}, "permittivity_at_633_nm": {"ε1": 3.7, "ε2": 19}, "dip_in_reflectance": {"wavelength_nm": 560, "reflectance_percent": 46}, "interband_ε2": {"0.5 eV": 32, "0.75 eV": 24, "1 eV": 26, "1.25 eV": 25, "1.5 eV": 30, "2 eV": 18, "3 eV": 24, "5 eV": 11}, "colour_CIELAB": {"L*": 75, "a*": 4, "b*": -5, "C*": 7}, "sunlight_absorbed_by_an_opaque_piece_percent": 46, "daylight_through_a_10_nm_film_percent": 24, "width_of_hyperbolic_range_eV": null, "absorption_of_a_small_sphere_in_water_um2_per_um3": {"400 to 700 nm": 10, "700 to 1350 nm": 4.3}, "mean_interband_ε2_from_800_to_2500_nm": 27}, "structure": {"cell": {"a": 6.205}, "sites": [["Fe", "8c", 0.25, 0.25, 0.25], ["Nb", "4a", 0, 0, 0], ["Sn", "4b", 0.5, 0.5, 0.5]], "relaxed_in": "r²SCAN", "starting_structure": "a calculated one from the Alexandria database"}, "ground_state": {"method": "r²SCAN", "program": "dft", "energy_above_hull_meV_per_atom": 66, "magnetic_order": "antiferromagnetic"}, "notes_on_the_results": {"notes": ["The free electrons' plasma energy is 3.63 eV (4.3 along a, 4.3 along b and 1.8 along c). The plasmon is given for light polarised in the direction in which the crystal conducts best. That polarisation's ε₁ first rises through zero at 0.93 eV, but with an ε₂ of 30 that is too damped to count as a plasmon. The lowest zero that is sharp, or has little loss, is the plasmon at 18.50 eV.", "Up to 8 eV, the mean ε₂ of the transitions between bands has a local peak of 25 at 2.8 eV. For light polarised in the direction in which the crystal conducts best, the ε₂ of the transitions between bands is already over 1 at 0.3 eV, the lowest energy that is looked at, so no onset is given. A clear window, in which it stays under 1 just above the plasmon, is looked for only where the plasmon lies under 5 eV.", "At 633 nm, depending on the polarisation, the reflectance runs from 48 to 53%, a contrast of 6 points by the unrounded values.", "The absorption of a small sphere of it in water has no strong, clear peak between 0.5 and 5 eV, but rises to 45 μm² per μm³ by 5 eV. The sphere's plasmon needs ε₁ near −3.5 and a small ε₂.", "From 0.42 eV to 0.93 eV, ε₁ is negative for one polarisation and positive for another, and that is the widest of several such stretches. But to count as hyperbolic it has to be larger in size than ε₂ in both, and no such range is 0.05 eV wide. Within that stretch it comes nearest at 0.55 eV, where ε is −33 + 48i along a and 15 + 20i along c.", "The order of its spins splits polarisations that the structure makes alike, so its contrast between polarisations and any hyperbolic range may owe something to that order, and aren't given as values.", "The remaining notes are on the crystal's structure and ground state.", "In its magnetic order, a distortion strains the crystal by up to 1.7%, which is averaged out in the structure that is given."]}, "run_times": {"this_property": ["r²SCAN single point with independent-particle optics (8 atoms, 720 k-points, 180-point k-mesh for the optics, 127 bands, k·p interpolation between the k-points, spin-polarised): 1.7 min on 4 vCPUs (AMD EPYC)."]}}